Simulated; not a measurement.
{"formula": "TaNb2Sn", "space_group": "P4/mmm", "property": "electric field gradients and quadrupole couplings", "method": {"name": "r²SCAN", "program": "dft", "known_error": "In our tests on 74 crystals, 83 quadrupole couplings of various elements lay typically 10% from the measured ones, and within 25% four times in five, though small ones can be far off."}, "notes": ["The gradients are for atoms at rest. Vzz is the tensor's principal value of largest size. A coupling is the size of eQVzz/h, for the isotope's tabulated quadrupole moment Q (Stone, IAEA, INDC(NDS)-0833, 2021).", "Spin–orbit coupling is left out, which can move the gradients at and beside Ta and Sn. In our tests it moved some heavy elements' by next to nothing, and Bi's in Bi₂Se₃ by over half."], "caution": "Some of these results are doubtful; see the notes after them.", "structure": {"cell": {"a": 3.499, "c": 6.136}, "sites": [["Ta", "1a", 0, 0, 0], ["Nb", "2h", 0.5, 0.5, 0.2418], ["Sn", "1b", 0, 0, 0.5]], "relaxed_in": "r²SCAN", "starting_structure": "a calculated one from the Alexandria database"}, "values": {"sites": {"Ta": {"Vzz_1e21_V_per_m2": 23.5, "asymmetry": 0.0, "isotope": "181Ta", "quadrupole_coupling_size_MHz": 1800, "highest_NQR_line_MHz": 386}, "Nb": {"Vzz_1e21_V_per_m2": -6.34, "asymmetry": 0.0, "Vzz_axis": "along c (towards a neighbouring Nb)", "isotope": "93Nb", "quadrupole_coupling_size_MHz": 49.1, "highest_NQR_line_MHz": 8.18}, "Sn": {"Vzz_1e21_V_per_m2": -2.8, "asymmetry": 0.0}}}, "ground_state": {"method": "r²SCAN", "program": "dft", "energy_above_hull_meV_per_atom": 58, "magnetic_order": "none"}, "notes_on_the_results": {"notes": ["By Löwdin's projections, Nb's d orbitals hold 4.38 electrons, and dxy + dx²−y² − (dxz + dyz)/2 − dz² is −0.07, with z along the axis of Vzz. These counts move charge from anions to cations, so they compare only between sites with like neighbours, and to about 0.03 electron. A positive imbalance makes Vzz more positive, but uneven p orbitals, which aren't counted, often outweigh it.", "At Ta and Sn, a coarser mesh of k-points may change the gradient by up to a quarter, or by 0.04 × 10²¹ V/m² where it is small.", "The remaining notes are on the crystal's structure and ground state.", "The crystal lies 58 meV per atom above another structure of this formula, one from OQMD in space group P4_2/mmc."]}, "run_times": {"this_property": ["r²SCAN single point with electric field gradients (4 atoms, 13,312 k-points): 11 s on 16 vCPUs (Intel Xeon).", "r²SCAN single point with electric field gradients (4 atoms, 5,202 k-points): 22 s on 4 vCPUs (Intel Xeon).", "r²SCAN single point (4 atoms, 2,744 k-points): 23 s on 4 vCPUs (Intel Xeon).", "Together these used 5.9 vCPU-minutes."]}}